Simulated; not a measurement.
{"formula": "TlV3O8", "space_group": "P2_1/m", "property": "effective masses", "method": {"name": "r²SCAN without spin–orbit coupling or phonons, as the bare bands' conductivity masses, averaged over each edge's carriers at 300 K", "program": "The DFT code and BoltzTraP2 26.3.1"}, "notes": ["A carrier's mass is the harmonic mean over directions.", "The distance to the next band is the least at one k-point, among the states within 0.1 eV of the edge.", "Coordinates of k are in the reciprocal axes of the conventional cell.", "The remaining notes are on the crystal's structure and ground state.", "The gap in r²SCAN is typically 20 to 30% too narrow, by our tests."], "caution": "Some of these results are doubtful; see the notes after them.", "structure": {"cell": {"a": 5.016, "b": 8.409, "c": 7.85, "beta": 98.09}, "sites": [["Tl", "2e", 0.0274, 0.25, 0.4418], ["V", "2e", 0.0746, 0.25, 0.9291], ["V", "4f", 0.4442, 0.5544, 0.1838], ["O", "2e", 0.4114, 0.25, 0.7454], ["O", "2e", 0.8896, 0.25, 0.0777], ["O", "4f", 0.1207, 0.6005, 0.2262], ["O", "4f", 0.3185, 0.0879, 0.9946], ["O", "4f", 0.4232, 0.5634, 0.6688]], "relaxed_in": "r²SCAN", "starting_structure": "a measured one from the Crystallography Open Database"}, "values": {"electron_mass_mₑ": 3.0, "electron_masses_by_direction_mₑ": {"along b": 1.8, "along a": 2.3, "normal to the ab plane": 41}, "electron_density_of_states_mass_mₑ": 3.6, "effective_density_of_conduction_states_at_300_K_per_cm3": 1.7e+20, "conduction_bottom_at": "zone-boundary point k = (0.5, 0, −0.5)", "distance_to_the_next_conduction_band_eV": 0.36, "hole_mass_mₑ": 1.9, "hole_masses_by_direction_mₑ": {"at 9° from [10−1]": 1.3, "at 17° from [101]": 1.9, "along b": 3.9}, "hole_density_of_states_mass_mₑ": 2.2, "effective_density_of_valence_states_at_300_K_per_cm3": 8e+19, "valence_top_at": "zone-boundary point k = (0.5, 0, −0.5)", "distance_to_the_next_valence_band_eV": 0.16}, "ground_state": {"method": "r²SCAN", "program": "dft", "energy_above_hull_meV_per_atom": 0, "magnetic_order": "none"}, "notes_on_the_results": {"notes": ["The remaining notes are on the crystal's structure and ground state.", "Learned potentials relaxed some other structures of this formula and put them higher, and DFT didn't calculate them, so one may still be lower."], "on_the_method": {"known_error": "We have no test on bands as narrow as its electrons', whose masses depend strongly on the functional, and whose real carriers often hop as small polarons, while in our tests the holes' masses of nine semiconductors were 13% off HSE06's."}}, "run_times": {"this_property": ["r²SCAN single point with band energies, 5 runs (24 atoms, 36 k-points): from 12 s (bands at 58 k-points) to 37 s (bands at 320 k-points) on 16 vCPUs (AMD EPYC), summing to 2.0 min.", "r²SCAN single point with band energies (24 atoms, 36 k-points, bands at 1 k-point): 23 s on 4 vCPUs (AMD EPYC).", "BoltzTraP2, band interpolation and Boltzmann transport (24 atoms, 6 bands, 521 irreducible k-points): 6 s on 4 vCPUs (AMD EPYC).", "Together these used 34 vCPU-minutes."]}}